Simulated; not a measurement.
{"formula": "RbPbIO6", "space_group": "P6_322", "property": "lattice thermal conductivity", "of": {"temperature_K": 300}, "method": {"name": "the phonons' Boltzmann equation with three-phonon, four-phonon and isotope scattering, and wave-like tunnelling between branches, on forces from r²SCAN", "program": "The DFT code, phono3py 4.13 and FourPhonon 1.3, with our own scripts for the force constants", "known_error": "In our test of r²SCAN near 300 K on 44 crystals that are bonded in three dimensions, it lay typically 13% above single crystals' measured values and 50% above polycrystals', and one in ten was off by a factor of 2."}, "notes": ["The crystal is taken as perfectly ordered, and any mixing of its elements on one kind of site, as in a solid solution, would usually lower the conductivity, and greatly if their masses differ widely.", "The conductivity is a mean over directions, for the perfect lattice as it is at 0 K, whether or not that survives to this temperature.", "The force constants were fitted to the forces in 78 randomly displaced supercells, with Born charges found by perturbation theory with r²SCAN.", "The strongest bonds set the cubic forces' share, which says little of a loosely held atom.", "The carriers' medians are weighted by the heat that each mode carries, and that of the free path needn't be the product of the other two. These medians follow whichever modes still carry the heat, so more scattering can raise them.", "The carriers' speed along a direction is only its part that way, and the figures that name no direction are of the mean.", "Branches are counted from the lowest at each wavevector.", "The phonons' mesh has 405 wavevectors, and a listed mode's share of the heat is that of all its equivalent wavevectors together. The modes nearest Γ also stand for the longer waves that the mesh misses, so their shares, and those of the lowest frequencies, depend on the mesh.", "Tunnelling between branches is in the conductivity, and is left out of the shares of the heat and of the medians.", "Wavevectors q are in the reciprocal axes of the conventional cell.", "The vibrations are calculated without spin–orbit coupling, which can shift them with such heavy atoms.", "The remaining notes are on the crystal's structure and ground state.", "The gap in r²SCAN is typically 20 to 30% too narrow, by our tests."], "caution": "Some of these results are doubtful; see the notes after them.", "structure": {"cell": {"a": 5.469, "c": 12.496}, "sites": [["Rb", "2a", 0, 0, 0], ["Pb", "2c", "1/3", "2/3", 0.25], ["I", "2d", "1/3", "2/3", 0.75], ["O", "12i", 0.039, 0.3994, 0.8387]], "relaxed_in": "r²SCAN", "starting_structure": "a calculated one from the Materials Project"}, "values": {"conductivity_W_per_m_K": 2.6, "conductivity_by_axis_W_per_m_K": {"a": 3.5, "b": 3.5, "c": 0.85}, "isotopically_pure_conductivity_W_per_m_K": 2.6, "conductivity_in_100_nm_grains_W_per_m_K": 1.9, "conductivity_by_axis_within_one_100_nm_grain_W_per_m_K": {"a": 2.5, "b": 2.5, "c": 0.66}, "frequency_below_which_heat_is_carried_in_100_nm_grains_cm-1": {"50%": 47, "90%": 166}, "percent_of_heat_by_the_lowest_three_branches_in_100_nm_grains": 36, "lattice_thermal_diffusivity_mm2_per_s": 1.5, "isochoric_heat_capacity_MJ_per_m3_K": 1.78, "heat_carriers": {"median_free_path_nm": 26, "median_speed_km_per_s": 2.0, "median_lifetime_ps": 12, "percent_of_heat_capacity_that_carries_half_the_heat": 1.4}, "heat_carriers_along_the_best_direction": {"median_speed_km_per_s": 1.7, "median_lifetime_ps": 12, "percent_of_heat_capacity_that_carries_half_the_heat": 0.67}, "heat_carriers_along_the_worst_direction": {"median_speed_km_per_s": 1.1, "median_lifetime_ps": 15, "percent_of_heat_capacity_that_carries_half_the_heat": 0.37}, "frequency_below_which_heat_is_carried_cm-1": {"50%": 42, "90%": 128}, "percent_of_heat_by_frequency_cm-1": {"0 to 25": 13, "25 to 50": 54, "50 to 75": 12, "75 to 100": 5, "100 to 125": 5, "125 to 150": 4, "150 to 175": 1, "175 to 200": 1, "200 to 225": 3, "over 225": 3}, "percent_of_heat_by_branch": {"1": 7, "2": 17, "3": 14, "4": 27, "5": 7, "6": 6, "7 to 54": 23}, "modes_that_carry_the_most_heat": [{"branch": 4, "at": "q = (1/9, 0, 0)", "equivalent_wavevectors": 6, "frequency_cm-1": 38, "speed_km_per_s": 4.7, "lifetime_ps": 33, "percent_of_heat": 11.0}, {"branch": 4, "at": "q = (1/9, 0, 1/5)", "equivalent_wavevectors": 12, "frequency_cm-1": 39, "speed_km_per_s": 4.4, "lifetime_ps": 18, "percent_of_heat": 8.7}, {"branch": 2, "at": "q = (1/9, 0, 0)", "equivalent_wavevectors": 6, "frequency_cm-1": 16, "speed_km_per_s": 2.0, "lifetime_ps": 100, "percent_of_heat": 6.2}, {"branch": 5, "at": "q = (1/9, 0, 2/5)", "equivalent_wavevectors": 12, "frequency_cm-1": 42, "speed_km_per_s": 3.9, "lifetime_ps": 11, "percent_of_heat": 3.3}, {"branch": 2, "at": "q = (1/9, 0, 1/5)", "equivalent_wavevectors": 12, "frequency_cm-1": 18, "speed_km_per_s": 1.9, "lifetime_ps": 25, "percent_of_heat": 2.2}, {"branch": 3, "at": "q = (1/3, 1/9, 1/5)", "equivalent_wavevectors": 24, "frequency_cm-1": 45, "speed_km_per_s": 1.9, "lifetime_ps": 13, "percent_of_heat": 1.7}, {"branch": 6, "at": "q = (1/9, 0, 2/5)", "equivalent_wavevectors": 12, "frequency_cm-1": 46, "speed_km_per_s": 3.2, "lifetime_ps": 9.1, "percent_of_heat": 1.6}, {"branch": 3, "at": "q = (2/9, 1/9, 1/5)", "equivalent_wavevectors": 24, "frequency_cm-1": 41, "speed_km_per_s": 1.7, "lifetime_ps": 16, "percent_of_heat": 1.5}], "heat_capacity_weighted_anharmonic_linewidth_percent_of_frequency": 2.0, "cubic_forces_at_classical_thermal_displacements_percent_of_harmonic": 14, "four_phonon_percent_of_heat_carrying_phonons_scattering": 11, "tunnelling_percent_of_conductivity": 4}, "ground_state": {"method": "r²SCAN", "program": "dft", "energy_above_hull_meV_per_atom": 33, "magnetic_order": "none"}, "notes_on_the_results": {"notes": ["The conductivity would be 13% higher without four-phonon scattering, and 1% lower in the relaxation-time approximation.", "Our own correction for the longest sound waves, which phono3py's mesh samples poorly, gives 13% of the conductivity.", "The grains' walls are taken to scatter every phonon. The conductivity in grains includes 0.12 W/(m K) of tunnelling, which was calculated again with the walls' scattering added to the modes' widths. The values by axis within one grain include tunnelling.", "Tunnelling isn't calculated again for the mean values without four-phonon scattering and with one isotope of each element, but is held at 0.11 W/(m K).", "By the fitted force constants, the lowest optical mode at Γ is 30 cm⁻¹, moving the atoms mostly perpendicular to c, with 49% of its kinetic energy on Pb, 29% on I and 22% on O; and the lowest mode of the waves that double the cell, at A, is 20 cm⁻¹, moving the atoms mostly perpendicular to c, with 43% of its kinetic energy on Pb, 26% on I, 20% on O and 11% on Rb. Under 40 cm⁻¹ the fit can be off by tens of cm⁻¹, and can hide a weak instability. A mode can be low because its atoms are heavy, so these shares needn't show which atom is held most loosely.", "A separate calculation of its harmonic spectrum, by frozen waves, found no imaginary mode at its own wavevectors."]}, "run_times": {"this_property": ["Drawing of randomly displaced supercells: 2 s on 4 vCPUs (Intel Xeon).", "r²SCAN single point, 66 runs: from 5 s (72 atoms, 3 k-points) to 25 s (90 atoms, 2×2×2 k-mesh) on 16 vCPUs, summing to 13 min.", "r²SCAN single point, 16 runs (54 atoms): from 15 s to 24 s (both of those: 4 k-points) on 4 vCPUs (AMD EPYC), summing to 5.2 min.", "r²SCAN DFPT permittivity and Born charges with their ground state (18 atoms, 75 k-points, further k-points of its own for the field's response): 21 s on 16 vCPUs (AMD EPYC).", "phono3py and FourPhonon, phonon Boltzmann transport with three-phonon scattering and randomly sampled four-phonon processes, after a fit of force constants to given forces (18 atoms, 405 three-phonon q-points): 4.8 min on 16 vCPUs (Intel Xeon).", "Together these used 5.1 vCPU-hours."]}}